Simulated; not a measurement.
{"formula": "Y2PCl2", "space_group": "P-3m1", "property": "optical response and colour of a metal", "method": {"name": "r²SCAN+rVV10", "program": "dft", "known_error": "In our tests on 21 metals, its reflectance near 633 nm missed the measured one by 4 percentage points in the median, but by 19 to 28 in copper, TiN and AuAl₂, and in an earlier test by 38 in VN."}, "notes": ["The spectrum is that of independent particles, without local fields or spin–orbit coupling. The free electrons' damping isn't calculated, but taken as 0.1 eV. The transitions between bands are smeared by 0.1 eV, and their lifetimes, which would smooth peaks and dips, are left out.", "A reflectance is a flat surface's at normal incidence, and the colour is that of its mirror reflection in daylight. They and ε are means over polarisations. The film is free-standing and has that mean ε, and the sunlight is AM1.5G. The sphere is far smaller than the wavelength, and a value for a range is a mean over photon energy. The dip is the lowest clear local minimum from 390 to 750 nm, and its place is only rough.", "Local fields would change ε most for light polarised perpendicular to its layers.", "The lowest plasmon is taken as the first energy at which ε₁ rises through zero with an ε₂ under 2, or under 5 if that zero is sharp. The strongest peak of energy loss can lie far higher."], "structure": {"cell": {"a": 3.932, "c": 9.236}, "sites": [["Y", "2d", "1/3", "2/3", 0.1669], ["P", "1a", 0, 0, 0], ["Cl", "2d", "1/3", "2/3", 0.6572]], "relaxed_in": "r²SCAN+rVV10", "starting_structure": "a calculated one from the Alexandria database"}, "values": {"unscreened_plasma_energy_of_free_electrons_eV": 3.53, "least_unscreened_plasma_energy_over_polarisations_eV": 0.53, "polarisation_of_plasmon_and_onset": "across c", "lowest_plasmon_eV": 1.78, "interband_onset_eV": 2.23, "width_of_clear_window_above_plasmon_eV": 0.46, "reflectance_percent": {"450 nm": 28, "550 nm": 21, "633 nm": 11, "650 nm": 10}, "permittivity_at_633_nm": {"ε1": 5.0, "ε2": 0.29}, "dip_in_reflectance": {"wavelength_nm": 650, "reflectance_percent": 10}, "interband_ε2": {"0.5 eV": 0.0, "0.75 eV": 0.0, "1 eV": 0.06, "1.25 eV": 0.08, "1.5 eV": 0.07, "2 eV": 0.18, "3 eV": 2.8, "5 eV": 3.2}, "colour_CIELAB": {"L*": 51, "a*": -9, "b*": -12, "C*": 15}, "sunlight_absorbed_by_an_opaque_piece_percent": 58, "daylight_through_a_10_nm_film_percent": 67, "width_of_hyperbolic_range_eV": 1.42, "absorption_of_a_small_sphere_in_water_um2_per_um3": {"400 to 700 nm": 12, "700 to 1350 nm": 26}, "mean_interband_ε2_from_800_to_2500_nm": 0.04}, "ground_state": {"method": "r²SCAN+rVV10", "program": "dft", "energy_above_hull_meV_per_atom": 0, "magnetic_order": "none"}, "notes_on_the_results": {"notes": ["The free electrons' plasma energy is 3.53 eV (4.3 across c and 0.5 along c). The plasmon is given for light polarised across c, where the crystal conducts best. With the transitions between bands, the lowest plasmon lies at 1.78 eV, where that polarisation's ε₁ rises through zero and ε₂, with the free electrons' part, is 0.40. By axis, the lowest plasmons are: 1.78 eV across c and 3.01 eV (a zero at 0.17 eV is too damped) along c.", "Up to 8 eV, the mean ε₂ of the transitions between bands has local peaks of 7.0 at 2.5 eV and 5.6 at 5.9 eV. For light polarised across c, the ε₂ of the transitions between bands first reaches 1 at 2.23 eV. It stays under 1 from the plasmon up to 2.23 eV, which is a clear window of 0.46 eV.", "At 633 nm, by axis, ε is 1.4 + 0.33i across c and 12 + 0.21i along c. Depending on the polarisation, it reflects 1% across c and 31% along c, a contrast of 30 points.", "Between 0.5 and 5 eV, a small sphere of it in water absorbs with its most prominent peak at 1.44 eV, where its cross-section for each volume is 143 μm² per μm³ and ε is −3.4 + 0.70i for the polarisation that absorbs most. The sphere's plasmon needs ε₁ near −3.5 and a small ε₂.", "From 0.3 eV, the lowest energy that is looked at, to 1.72 eV the crystal is hyperbolic: ε₁ is negative for one polarisation and positive for another, and in both larger in size than ε₂. The loss matters least at 0.96 eV, where ε is −15 + 2.1i across c and 7.4 + 0.04i along c. Its upper end is set by the negative ε₁, and just beyond it ε is −0.40 + 0.43i across c."]}, "run_times": {"this_property": ["r²SCAN+rVV10 single point with independent-particle optics (5 atoms, 605 k-points, 66 bands, k·p interpolation between the k-points): 41 s on 4 vCPUs (Intel Xeon)."]}}